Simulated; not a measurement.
{"formula": "V9Te8", "space_group": "P1", "property": "band gap", "method": {"name": "HSE06, without phonons or spin–orbit coupling, but for the values that name the coupling", "program": "dft", "known_error": "In our tests on 44 magnetic insulators of 3d metals, HSE06 missed the measured gap, mostly an edge of absorption, by 0.7 eV on average, and was usually too wide."}, "notes": ["Whether the gap is direct is judged in the zone of the magnetic cell, which is twice as large as the crystal's primitive cell and folds its bands.", "HSE06 can open a false gap in a magnetic chalcogenide, pnictide or intermetallic compound of V, Cr, Fe, Co or Ni that is really a metal, or make a real gap far too wide: in one of our tests three times the measured one.", "That is with the moments along c, and is only an estimate, since a magnet's band edges may be other states in the two methods.", "The remaining notes are on the crystal's structure and ground state.", "r²SCAN can choose the wrong magnetic order, or give one to a crystal that really has none."], "caution": "The crystal's structure or ground state is in some doubt; see the notes after the results.", "values": {"band_gap_eV": 0.83, "gap_type": "indirect", "least_direct_gap_eV": 0.86, "band_gap_with_spin_orbit_eV": 0.81}, "structure": {"cell": {"a": 7.33, "b": 7.308, "c": 7.928, "alpha": 74.07, "beta": 74.75, "gamma": 85.78}, "sites": [["V", "1a", 0, 0, 0], ["V", "1a", 0.0157, -0.0572, 0.5045], ["V", "1a", 0.0875, 0.7074, 0.8316], ["V", "1a", 0.0862, 0.7027, 0.2572], ["V", "1a", 0.1632, 0.4154, 0.0914], ["V", "1a", 0.1479, 0.4668, 0.5963], ["V", "1a", 0.3682, 0.7855, 0.9515], ["V", "1a", 0.3488, 0.777, 0.4615], ["V", "1a", 0.8004, 0.625, 0.1354], ["Te", "1a", 0.277, 0.0596, 0.664], ["Te", "1a", 0.2908, 0.0435, 0.1573], ["Te", "1a", 0.4331, 0.5114, 0.7615], ["Te", "1a", 0.4257, 0.5016, 0.259], ["Te", "1a", 0.7486, 0.908, 0.8334], ["Te", "1a", 0.7453, 0.8949, 0.3313], ["Te", "1a", 0.8984, 0.3563, 0.4244], ["Te", "1a", 0.8819, 0.3733, 0.9265]], "relaxed_in": "r²SCAN", "starting_structure": "a calculated one from the Materials Project"}, "ground_state": {"method": "r²SCAN", "program": "dft", "energy_above_hull_meV_per_atom": 62, "band_gap_eV": 0.31, "band_gap_with_spin_orbit_eV": 0.29, "magnetic_order": "antiferromagnetic"}, "notes_on_the_results": {"notes": ["The gap with spin–orbit coupling is HSE06's, less the 0.02 eV that the coupling takes from the gap in r²SCAN on this structure.", "The coupling changes the ground state's gap, and its direct gaps on average, by so little that the bands are taken not to be inverted by it.", "The remaining notes are on the crystal's structure and ground state.", "The crystal's relaxation moved far from the starting structure.", "The ground state's band edges weren't searched for again with spin–orbit coupling, so its gap with that may be too wide."]}, "run_times": {"this_property": ["HSE06 single point with band energies (34 atoms, 8 k-points, bands at 4 k-points, spin-polarised): 1.7 min on 32 vCPUs (AMD EPYC).", "PBEsol+U single point (34 atoms, 4 k-points, spin-polarised): 3 s on one H100 GPU.", "PBEsol+U single point, 3 runs (34 atoms, 4 k-points, spin-polarised): 20 to 52 s each on 4 vCPUs, summing to 2.0 min.", "PBEsol+U search for the lowest filling of the orbitals (34 atoms, 4 k-points, spin-polarised, light settings): 2.3 min on 16 vCPUs (AMD EPYC).", "HSE06 single point with band energies (34 atoms, 8 k-points, bands at 4 k-points, spin-polarised): 24 min on 32 vCPUs (AMD EPYC).", "Together these used 14 vCPU-hours and 3 s of an H100."]}}